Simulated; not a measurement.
{"material": "amorphous Ta₀.₈Hf₀.₂O₂.₄ on 4H-SiC", "family": "amorphous insulators on GaN and silicon carbide", "design": {"channel": "4H-SiC", "host": "Ta", "guest": "Hf", "share": 0.2, "nitrogen": 0}, "what": "one cell of amorphous Ta₀.₈Hf₀.₂O₂.₄", "formula": "Hf6Ta24O72", "method": "Quenched from the melt with the learned potential PET-MAD, which also gave the vibrations, and relaxed with its cell in r²SCAN (our DFT code). The gap with vibrations is from one snapshot, so its difference from the gap at rest is noisy. A gap is at Γ. It passes over one filled level for every 20 anions, and up to as many empty ones that are spread over fewer than ten atoms. The optical permittivity is from r²SCAN in VASP.", "check_against_measurements": {"summary": "Barriers for holes were compared with 18 photoemission values from three groups, mostly of simple oxides on GaN. A change of insulator within one group's values was 0.63 eV off, against 1.03 eV for predicting no change, but among the metal oxides alone it was hardly better than predicting no change. Barriers for electrons failed the same check (1.6 eV off, no better than no change), and oxynitrides, the interface's own dipole and the other properties are unchecked.", "properties": {"barrier for holes": {"bar": "missed, with an error in a change of 0.63 eV, where 0.5 was allowed and predicting no change gives 1.03", "least_change_taken_as_resolved": "0.65 eV"}}, "failed": {"barrier for electrons": "an error in a change of 1.63 eV, against a bar of 0.50 and 1.60 for predicting no change"}}, "known_limit": "Against 12 measured cases on GaN and SiC, ten of this method's conduction edges were within about 0.8 eV, as often high as low. MgO's was about 3 eV too low, and that of an oxide of Al and Ti 1.5 eV too high. So a change in the barrier for electrons between insulators was no better than predicting none.", "caveats": ["By our own rule, a cell is partly crystallised if its cations' strongest Bragg peak is over half a perfect crystal's. Glassy ones have 0.15 to 0.4 of it, and some lie between.", "The hybrid's gaps of these glasses can miss those of real films by about 2 eV either way. Silica's is 9.9 eV against a measured 8.9 (Afanas'ev and Stesmans, 2000), and MgO's barriers on GaN are 2.3 eV for holes and 0.1 for electrons, against a measured 1.2 and 2.8 (Supardan and colleagues, 2019)."], "quench_ps": 13.8, "partly_crystallised": false, "density_g_cm3": 7.433, "optical_permittivity_zz": 3.991, "gap_ev": {"r2scan": 3.894, "hse06": 4.971, "dielectric_dependent_pbe0": 5.745, "dielectric_dependent_pbe0_with_vibrations": 5.448}, "cations": {"Hf": {"anions_around": 6.5, "median_bond_angstrom": 2.11}, "Ta": {"anions_around": 5.583, "median_bond_angstrom": 1.96}}, "largest_force_left_ev_angstrom": 0.05, "structure_from_learned_potential": {"lattice_angstrom": [[11.39, 0.0, 0.0], [0.0, 11.39, 0.0], [0.0, 0.0, 11.39]], "sites_fractional": [["O", 0.6323, 0.6666, 0.8525], ["O", 0.1526, 0.3212, 0.4891], ["O", 0.6815, 0.7014, 0.4723], ["O", 0.1922, 0.8754, 0.9516], ["Ta", 0.6951, 0.0077, 0.6104], ["Ta", 0.4746, 0.051, 0.4497], ["O", 0.1116, 0.6053, 0.6678], ["Ta", 0.9675, 0.957, 0.5609], ["O", 0.9595, 0.7505, 0.0979], ["O", 0.8202, 0.3101, 0.5247], ["Ta", 0.2596, 0.5815, 0.7664], ["O", 0.0491, 0.7143, 0.3107], ["O", 0.7059, 0.4642, 0.9208], ["O", 0.8532, 0.5788, 0.312], ["O", 0.526, 0.169, 0.0839], ["Ta", 0.4152, 0.8859, 0.1673], ["Ta", 0.8196, 0.2236, 0.2249], ["Ta", 0.1327, 0.8525, 0.3253], ["O", 0.5639, 0.5963, 0.6483], ["Ta", 0.576, 0.0384, 0.9841], ["O", 0.6485, 0.3962, 0.7075], ["O", 0.0215, 0.1504, 0.807], ["O", 0.6758, 0.28, 0.2734], ["Hf", 0.3578, 0.8595, 0.8821], ["O", 0.943, 0.9936, 0.9594], ["O", 0.597, 0.6217, 0.0871], ["O", 0.4547, 0.97, 0.3027], ["O", 0.9068, 0.5237, 0.8208], ["O", 0.8113, 0.0651, 0.1921], ["O", 0.4351, 0.277, 0.6398], ["O", 0.624, 0.1485, 0.4926], ["O", 0.5196, 0.1326, 0.8572], ["O", 0.0348, 0.9469, 0.1765], ["Hf", 0.4709, 0.5343, 0.5013], ["O", 0.2366, 0.2015, 0.6853], ["O", 0.4469, 0.7048, 0.4844], ["O", 0.1482, 0.1315, 0.0023], ["O", 0.25, 0.8848, 0.2069], ["O", 0.3311, 0.2121, 0.8844], ["O", 0.7595, 0.8138, 0.0184], ["O", 0.3707, 0.3905, 0.4477], ["Ta", 0.2834, 0.3462, 0.5952], ["Ta", 0.3986, 0.1349, 0.736], ["Hf", 0.2686, 0.8754, 0.6147], ["O", 0.1044, 0.9227, 0.6466], ["O", 0.269, 0.3399, 0.0394], ["O", 0.9965, 0.374, 0.6395], ["Ta", 0.9555, 0.6161, 0.1858], ["O", 0.2245, 0.8132, 0.454], ["Ta", 0.1757, 0.4753, 0.0418], ["Ta", 0.6112, 0.7611, 0.9851], ["O", 0.5023, 0.5246, 0.3188], ["O", 0.8808, 0.5261, 0.0707], ["O", 0.4389, 0.8267, 0.6847], ["O", 0.9432, 0.2603, 0.3332], ["O", 0.3282, 0.5182, 0.6136], ["O", 0.0454, 0.9645, 0.4081], ["O", 0.0874, 0.5123, 0.1749], ["Ta", 0.8574, 0.4138, 0.9462], ["Hf", 0.1556, 0.2507, 0.8582], ["O", 0.548, 0.8946, 0.886], ["O", 0.8507, 0.2986, 0.0876], ["O", 0.0014, 0.1328, 0.5558], ["Hf", 0.5123, 0.3348, 0.3203], ["O", 0.8782, 0.5802, 0.5474], ["O", 0.3325, 0.017, 0.5232], ["O", 0.3097, 0.5582, 0.1098], ["O", 0.2166, 0.4043, 0.7557], ["Ta", 0.5804, 0.5105, 0.8104], ["O", 0.8656, 0.9907, 0.7087], ["O", 0.4149, 0.5635, 0.8254], ["O", 0.7321, 0.0647, 0.9443], ["O", 0.585, 0.9131, 0.1106], ["O", 0.4658, 0.3862, 0.1496], ["O", 0.437, 0.1865, 0.3616], ["O", 0.8232, 0.8132, 0.2922], ["Ta", 0.5607, 0.7681, 0.5921], ["O", 0.8414, 0.2704, 0.86], ["O", 0.0571, 0.3777, 0.9527], ["Ta", 0.6741, 0.2862, 0.5843], ["O", 0.437, 0.734, 0.2405], ["Ta", 0.9906, 0.2758, 0.4964], ["O", 0.5054, 0.3827, 0.9063], ["O", 0.3889, 0.9817, 0.0246], ["O", 0.2612, 0.7498, 0.7615], ["O", 0.1796, 0.5796, 0.9149], ["O", 0.7279, 0.1559, 0.6987], ["Ta", 0.0948, 0.9829, 0.0234], ["Ta", 0.8318, 0.7047, 0.4244], ["Ta", 0.4327, 0.2867, 0.0088], ["Ta", 0.8648, 0.1061, 0.8345], ["O", 0.6835, 0.8551, 0.6762], ["Hf", 0.8566, 0.8954, 0.1436], ["O", 0.5954, 0.3933, 0.4771], ["O", 0.3126, 0.992, 0.7665], ["O", 0.4291, 0.7579, 0.0184], ["O", 0.5168, 0.0565, 0.6465], ["O", 0.8086, 0.0044, 0.4942], ["Ta", 0.4593, 0.5879, 0.171], ["O", 0.923, 0.8007, 0.5283], ["Ta", 0.9693, 0.5298, 0.6702], ["O", 0.5815, 0.9183, 0.492]]}, "structure_after_r2scan": {"lattice_angstrom": [[11.492, -0.022, -0.178], [-0.022, 11.384, 0.478], [-0.178, 0.478, 11.236]], "sites_fractional": [["O", 0.643, 0.6571, 0.8468], ["O", 0.1616, 0.307, 0.4821], ["O", 0.7016, 0.717, 0.4618], ["O", 0.1851, 0.8413, 0.9711], ["Ta", 0.7003, 0.0078, 0.6212], ["Ta", 0.4722, 0.058, 0.4695], ["O", 0.1173, 0.6131, 0.6608], ["Ta", 0.9638, 0.9523, 0.5756], ["O", 0.9761, 0.7936, 0.083], ["O", 0.834, 0.3173, 0.5403], ["Ta", 0.2674, 0.5764, 0.7538], ["O", 0.0315, 0.7328, 0.318], ["O", 0.7071, 0.456, 0.9236], ["O", 0.8444, 0.6118, 0.2665], ["O", 0.5132, 0.1554, 0.0803], ["Ta", 0.4072, 0.8932, 0.2006], ["Ta", 0.8183, 0.2418, 0.2333], ["Ta", 0.1122, 0.8724, 0.3322], ["O", 0.5684, 0.5976, 0.6395], ["Ta", 0.5703, 0.0207, 0.9971], ["O", 0.6501, 0.3897, 0.7104], ["O", 0.0141, 0.1637, 0.8087], ["O", 0.6766, 0.2936, 0.2795], ["Hf", 0.3418, 0.8388, 0.9073], ["O", 0.9476, 0.9996, 0.9724], ["O", 0.6012, 0.5986, 0.0978], ["O", 0.4139, 0.9604, 0.3451], ["O", 0.894, 0.5078, 0.7854], ["O", 0.8061, 0.092, 0.1885], ["O", 0.4315, 0.2715, 0.6455], ["O", 0.6248, 0.1629, 0.5026], ["O", 0.5255, 0.1078, 0.8548], ["O", 0.017, 0.9694, 0.1936], ["Hf", 0.4728, 0.5343, 0.495], ["O", 0.2328, 0.1981, 0.6978], ["O", 0.4733, 0.7014, 0.4478], ["O", 0.1574, 0.0989, 0.9938], ["O", 0.2226, 0.9076, 0.1991], ["O", 0.3426, 0.1977, 0.8881], ["O", 0.7448, 0.8025, 0.044], ["O", 0.3744, 0.3858, 0.4493], ["Ta", 0.2834, 0.3448, 0.5944], ["Ta", 0.3976, 0.1224, 0.7388], ["Hf", 0.2657, 0.8861, 0.6186], ["O", 0.0998, 0.9109, 0.6645], ["O", 0.2575, 0.3288, 0.0236], ["O", 0.0276, 0.3819, 0.6315], ["Ta", 0.9539, 0.6401, 0.1494], ["O", 0.2221, 0.8328, 0.4564], ["Ta", 0.1618, 0.4684, 0.035], ["Ta", 0.6148, 0.7318, 0.9812], ["O", 0.4887, 0.525, 0.3105], ["O", 0.8981, 0.5632, 0.0198], ["O", 0.435, 0.8302, 0.6212], ["O", 0.9439, 0.2608, 0.3438], ["O", 0.3242, 0.5212, 0.5987], ["O", 0.0394, 0.9795, 0.4229], ["O", 0.0817, 0.5308, 0.1621], ["Ta", 0.8619, 0.4156, 0.9384], ["Hf", 0.1661, 0.2434, 0.8641], ["O", 0.5414, 0.8788, 0.9089], ["O", 0.8602, 0.3404, 0.1054], ["O", 0.0044, 0.1291, 0.5757], ["Hf", 0.515, 0.3395, 0.3248], ["O", 0.9012, 0.5735, 0.5043], ["O", 0.3284, 0.0506, 0.552], ["O", 0.3, 0.5318, 0.1086], ["O", 0.2303, 0.4008, 0.759], ["Ta", 0.5848, 0.5034, 0.8039], ["O", 0.8638, 0.9833, 0.7247], ["O", 0.4223, 0.5538, 0.8136], ["O", 0.7313, 0.0363, 0.9736], ["O", 0.5656, 0.9186, 0.1535], ["O", 0.4648, 0.3814, 0.1469], ["O", 0.443, 0.1847, 0.3558], ["O", 0.8225, 0.8487, 0.2832], ["Ta", 0.5708, 0.7729, 0.5628], ["O", 0.8351, 0.2593, 0.8906], ["O", 0.0504, 0.3717, 0.9474], ["Ta", 0.6859, 0.2902, 0.5896], ["O", 0.4009, 0.7298, 0.2222], ["Ta", 0.0, 0.2731, 0.5039], ["O", 0.5093, 0.3698, 0.9022], ["O", 0.3807, 0.9581, 0.0362], ["O", 0.2811, 0.7464, 0.7614], ["O", 0.1832, 0.572, 0.903], ["O", 0.7338, 0.1532, 0.7118], ["Ta", 0.1041, 0.9544, 0.0495], ["Ta", 0.8452, 0.7213, 0.3986], ["Ta", 0.4271, 0.2856, 0.0137], ["Ta", 0.87, 0.1048, 0.8446], ["O", 0.6799, 0.8478, 0.6764], ["Hf", 0.8431, 0.9322, 0.1222], ["O", 0.6007, 0.4021, 0.4783], ["O", 0.3213, 0.973, 0.7786], ["O", 0.436, 0.7064, 0.001], ["O", 0.523, 0.0479, 0.6505], ["O", 0.8104, 0.0189, 0.5047], ["Ta", 0.4454, 0.5871, 0.1538], ["O", 0.9207, 0.8019, 0.5293], ["Ta", 0.9782, 0.5328, 0.6461], ["O", 0.5974, 0.938, 0.4804]]}, "run_times": ["r²SCAN and HSE06 on the channel's crystal in our DFT code (8 atoms): 8 s on 16 vCPUs (Intel Xeon).", "melt, quench and vibrations of the glass with PET-MAD, 6 runs (102 atoms): 1,448 to 2,273 s each on 4 vCPUs (AMD EPYC).", "r²SCAN relaxation of the glass in our DFT code, 6 runs (102 atoms): 154 to 651 s each on 16 vCPUs (AMD EPYC, Intel Xeon).", "levels of the glass in our DFT code, once with HSE06 and twice with dielectric-dependent PBE0, 6 runs (102 atoms): 283 to 591 s each on 16 vCPUs (AMD EPYC, Intel Xeon).", "melt and quench of the insulator on the channel with PET-MAD, 10 runs (265 atoms): 803 to 2,076 s each on 16 vCPUs (AMD EPYC, Intel Xeon).", "r²SCAN relaxation of the stack in our DFT code, 10 runs (361 atoms): 167 to 781 s each on 16 vCPUs (AMD EPYC, Intel Xeon)."]}